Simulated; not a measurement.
{"material": "amorphous Si₃₈Ca₃₅B₂₇ oxynitride with 19% N", "nominal_atomic_percent": {"B": 11.33, "Ca": 14.68, "N": 11.03, "O": 47.02, "Si": 15.94}, "how_its_cells_were_made": "The learned potential PET-MAD-S 1.6 cooled 6 melts of about 100 atoms (starting temperature 3800 to 4300 K) at 100 to 120 K/ps, with its pressure corrected to DFT's, to 45% of their starting temperature, and then to 300 K in a few ps. VASP, in r²SCAN+rVV10 without spin, then relaxed each glass's atoms and volume at 0 K. Springs kept the hot anions from pairing. So fast a quench leaves more disorder than a real glass has, and the composition may really crystallise or unmix.", "cell": "Number 2 of 6. One cell's values scatter about the glass's.", "atoms_in_the_cell": {"B": 11, "Ca": 14, "N": 11, "O": 46, "Si": 16}, "structure": {"method": "A learned potential's quench, last relaxed in r²SCAN+rVV10 by our DFT code.", "cubic_cell_side_angstrom": 10.745, "positions_angstrom": {"B": [[6.54, 8.78, 10.29], [2.66, 10.15, 2.98], [9.7, 1.27, 0.87], [1.13, 7.77, 0.24], [2.75, 6.22, 7.55], [8.96, 3.33, 7.52], [1.65, 3.1, 5.37], [1.68, 10.5, 8.14], [1.31, 5.87, 9.63], [8.17, 10.21, 4.24], [3.02, 8.3, 1.63]], "Ca": [[1.82, 5.53, 1.64], [1.61, 1.44, 0.08], [10.67, 8.73, 5.72], [10.21, 8.87, 2.25], [9.28, 6.25, 9.2], [4.2, 7.87, 5.04], [2.95, 0.23, 5.72], [9.75, 3.98, 0.99], [5.24, 4.67, 6.74], [7.51, 7.11, 5.31], [5.08, 4.82, 3.23], [8.09, 1.04, 9.93], [4.78, 10.35, 8.81], [5.57, 10.68, 1.68]], "N": [[9.98, 10.61, 0.76], [5.88, 5.62, 8.97], [2.79, 0.71, 8.06], [1.77, 3.1, 6.78], [10.61, 8.09, 10.41], [9.97, 4.18, 7.8], [1.62, 8.25, 1.5], [3.09, 5.99, 6.18], [7.69, 3.61, 6.71], [1.62, 5.59, 8.25], [8.59, 1.93, 1.55]], "O": [[7.11, 9.85, 7.64], [4.09, 3.12, 8.39], [7.73, 8.17, 9.61], [3.92, 7.32, 1.28], [6.41, 8.34, 0.97], [5.76, 7.17, 6.82], [8.96, 7.92, 7.23], [4.38, 1.33, 10.43], [3.58, 7.04, 8.28], [1.11, 10.38, 9.43], [6.53, 10.21, 10.35], [0.74, 6.62, 4.85], [1.97, 6.82, 10.36], [1.34, 3.04, 1.89], [4.56, 0.52, 3.93], [1.81, 1.97, 4.56], [8.73, 1.93, 7.9], [6.22, 1.8, 8.5], [9.48, 10.12, 4.33], [4.86, 3.0, 5.18], [3.7, 2.8, 2.91], [10.23, 2.07, 10.62], [6.7, 5.01, 4.72], [9.3, 7.5, 3.96], [9.25, 5.14, 5.0], [6.16, 2.37, 2.85], [5.86, 5.68, 1.13], [1.39, 4.22, 4.67], [10.5, 5.53, 2.58], [8.06, 4.98, 10.59], [4.86, 9.84, 6.36], [5.65, 7.2, 3.29], [9.35, 10.05, 8.89], [0.37, 5.16, 10.29], [1.6, 3.02, 9.15], [7.47, 0.29, 3.37], [3.03, 5.9, 3.56], [1.34, 9.78, 7.07], [5.38, 8.32, 9.45], [2.2, 0.62, 2.41], [7.25, 9.42, 5.03], [8.33, 2.82, 4.16], [3.62, 9.47, 2.17], [5.88, 3.47, 10.53], [6.77, 1.02, 6.04], [2.25, 9.58, 4.12]], "Si": [[2.17, 2.19, 2.94], [7.22, 2.04, 7.2], [7.75, 1.87, 2.95], [6.4, 10.18, 6.21], [2.64, 2.35, 8.05], [5.07, 2.48, 9.57], [8.31, 8.94, 8.29], [0.86, 4.05, 8.0], [5.52, 7.2, 1.69], [10.45, 9.73, 10.11], [5.23, 7.04, 8.4], [6.46, 5.03, 10.41], [10.12, 6.12, 4.0], [2.12, 5.68, 4.87], [7.98, 4.11, 5.08], [4.87, 2.07, 3.89]]}}, "density": {"method": "The volume that VASP's r²SCAN+rVV10 gave after the learned potential's quench.", "known_error": "It was 4% from the measured density (root mean square) in 45 oxide glasses and dense films.", "g_per_cm3": 2.7}, "thermal_conductivity": {"method": "Calculated by the harmonic theory of Allen and Feldman, in r²SCAN+rVV10 without spin, by our plane-wave PAW DFT code. That relaxed the cell's atoms again at its volume, to 0.003 eV/Å, and found its force constants by perturbation theory, at 500 eV and Γ. They were interpolated to 4×4×4 wavevectors, with the long-ranged forces of the Born charges. A mode's diffusivity sums its couplings to the others by the heat flux, and we gave that sum's delta function a Gaussian's standard deviation of 1.5 meV, which is four spacings of the lower half of the modes. The modes have Bose–Einstein statistics, and the structure is frozen at every temperature. Anharmonicity, the long free paths of sound waves, any electrons' heat and a film's interfaces are left out.", "known_error": "It usually reads low, and it failed its check on films. For about 55 bulk oxide glasses at room temperature, it gave a median 0.8 of the measured value, and 0.65 to 1.1 for eight in ten. About a quarter of those were measured as diffusivities, which we multiplied by our own heat capacities. For 19 oxide and nitride films the median was 0.8 too, but that range was 0.5 to 1.6, and it predicted the changes between one laboratory's films no better than assuming none. In–Zn and In–Ga–Zn oxides read 0.45 to 0.75, and no oxide of Hf or Zr could be checked. Other temperatures are nearly unchecked, and the cold values can be much lower still, as Si₃N₄'s was at 100 K.", "at_300_k_w_per_m_k": 0.835, "along_x_y_and_z_at_300_k_w_per_m_k": [0.83, 0.86, 0.816], "by_temperature_w_per_m_k": {"100 K": 0.436, "150 K": 0.6, "200 K": 0.707, "250 K": 0.781, "300 K": 0.835, "400 K": 0.908, "500 K": 0.953, "600 K": 0.982}}, "dielectric_response": {"method": "Perturbation theory in r²SCAN+rVV10 by our DFT code, on a shifted 2×2×2 mesh, with the ions' part from the harmonic modes at Γ. One soft mode can dominate that part in a cell.", "known_error": "These weren't themselves checked against measurements. In 356 oxide cells both constants were a median 2% above those of a method in VASP, whose static constant erred by about 25% against measured oxides. That one was 1.6 to 1.8 times too high for five of nine films with much La or Zr, and only 0.4 to 0.6 of the four highest measured constants, those of Nb₂O₅, SrTa₂O₆, LaLuO₃ and a bismuth borate.", "electronic_dielectric_constant": 2.86, "static_dielectric_constant": 8.57, "mean_born_charges_e": {"B": 2.11, "Ca": 2.37, "N": -2.12, "O": -1.81, "Si": 3.14}}, "run_times": ["r²SCAN+rVV10 relaxation, perturbation theory with a field and Allen–Feldman sums in our DFT code (98 atoms): 425 s on 16 vCPUs (AMD EPYC)."]}